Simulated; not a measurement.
{"formula": "Rb2SeI4", "space_group": "I4/mmm", "property": "spin–orbit splittings at the band edges", "method": {"name": "r²SCAN with spin–orbit coupling", "program": "dft", "known_error": "In our tests on 11 semiconductors with no atom heavier than tellurium, r²SCAN's split-off energies were typically 5% under the measured ones (in Carrier and Wei, arXiv:cond-mat/0403409), while its gaps are usually too narrow, and its spin splittings have had only one test against measurement (Sakano et al., arXiv:1205.3005)."}, "notes": ["The bands, and so the gap, were made self-consistent with spin–orbit coupling, with no atom moved.", "The crystal has an inversion, which with time reversal keeps every level twofold, so no band's spins are split.", "Coordinates of k are in the reciprocal axes of the conventional cell.", "The remaining notes are on the crystal's structure and ground state.", "The gap of a halide in r²SCAN+rVV10 is typically 25 to 35% too narrow, by our tests."], "values": {"r²SCAN_gap_without_the_coupling_eV": 1.65, "r²SCAN_gap_with_the_coupling_eV": 1.63, "valence_top_at": "zone-boundary point k = (0.5, 0.5, 0)", "conduction_bottom_at": "near k = (0.5, 0, 0)", "valence_spin_splitting_meV": 0, "valence_spin_splitting_coefficient_α_eV_Å": 0, "conduction_spin_splitting_meV": 0, "conduction_spin_splitting_coefficient_α_eV_Å": 0}, "structure": {"cell": {"a": 8.162, "c": 9.408}, "sites": [["Rb", "4d", 0, 0.5, 0.25], ["Se", "2a", 0, 0, 0], ["I", "8h", 0.2448, 0.2448, 0]], "relaxed_in": "r²SCAN+rVV10", "starting_structure": "a calculated one from the Alexandria database"}, "ground_state": {"method": "r²SCAN+rVV10", "program": "dft", "energy_above_hull_meV_per_atom": 44, "magnetic_order": "none"}, "notes_on_the_results": {"notes": ["Without the coupling, neither edge is a threefold level that lies clear of the other bands, so no split-off energy is given."]}, "run_times": {"this_property": ["r²SCAN single point, 2 runs (7 atoms): 9 s (3×3×3 k-mesh) and 15 s (5×5×5 k-mesh) on 4 vCPUs (Intel Xeon).", "r²SCAN single point with band energies, 2 runs (7 atoms, 3×3×3 k-mesh): 9 s (bands at 12 k-points) and 18 s (bands at 39 k-points) on 4 vCPUs (Intel Xeon).", "r²SCAN+SOC single point with band energies (7 atoms, 3×3×3 k-mesh, with a search for the band edges over many further k-points): 4 s on 16 vCPUs (AMD EPYC).", "Together these used 4.5 vCPU-minutes."]}}